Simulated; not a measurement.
{"formula": "ZnAl2Se4", "space_group": "Fd-3m", "property": "Bader charges", "method": {"name": "r²SCAN, with Bader's analysis of the density", "program": "our DFT code", "known_error": "In our tests on over 100 crystals, our DFT code's and VASP's mean charges of an element differed by 0.01 e in the median, and by about 0.3 e at most, in perchlorates, where our DFT code's match a calculation with all the electrons."}, "notes": ["A Bader charge is not an oxidation state: in a salt it's usually smaller, and in an alloy it also counts how the atoms share the space.", "Our own script averages the atoms' charges, and gives any maximum of the density on a bond between two like atoms of a non-metal or metalloid to those atoms.", "The remaining notes are on the crystal's structure and ground state.", "A real form can lie above another if it is made at high pressure or temperature. DFT can also misrank two forms, as r²SCAN puts rutile above anatase, and hcp Co above bcc.", "The gap in r²SCAN is typically 20 to 30% too narrow, by our tests."], "caution": "The crystal's structure or ground state is in some doubt; see the notes after the results.", "values": {"mean_charges_e": {"Zn": 0.85, "Al": 2.25, "Se": -1.34}, "mean_basin_volumes_Å3": {"Zn": 15.0, "Al": 5.4, "Se": 30.7}}, "structure": {"origin_choice": 2, "cell": {"a": 10.592}, "sites": [["Zn", "8a", 0.125, 0.125, 0.125], ["Al", "16d", 0.5, 0.5, 0.5], ["Se", "32e", 0.259, 0.259, 0.259]], "relaxed_in": "r²SCAN", "starting_structure": "a calculated one from the Materials Project"}, "ground_state": {"method": "r²SCAN", "program": "our DFT code", "energy_above_hull_meV_per_atom": 42, "magnetic_order": "none"}, "notes_on_the_results": {"notes": ["The remaining notes are on the crystal's structure and ground state.", "The crystal lies 42 meV per atom above another structure of this formula, a measured one (COD 1537366) in space group I-4."]}, "run_times": {"this_property": ["Our DFT code, r²SCAN single point with Bader charges (14 atoms, 5×5×5 k-mesh): 19 s on 4 vCPUs (AMD EPYC)."]}}